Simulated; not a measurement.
{"formula": "Pd3Cu13", "space_group": "Amm2", "property": "Bader charges", "method": {"name": "r²SCAN, with Bader's analysis of the density", "program": "our DFT code", "known_error": "In our tests on over 100 crystals, our DFT code's and VASP's mean charges of an element differed by 0.01 e in the median, and by about 0.3 e at most, in perchlorates, where our DFT code's match a calculation with all the electrons."}, "notes": ["Sites are numbered by element in the order of the structure's list, and are given only where an element's atoms differ by 0.05 e or more.", "A Bader charge is not an oxidation state: in a salt it's usually smaller, and in an alloy it also counts how the atoms share the space.", "Our own script averages the atoms' charges, and gives any maximum of the density on a bond between two like atoms of a non-metal or metalloid to those atoms.", "Electrons between the atoms, as in an electride, count as an atom's unless the density has a maximum there."], "values": {"mean_charges_e": {"Pd": -0.37, "Cu": 0.09}, "charges_of_unlike_sites_e": {"Cu1": 0.08, "Cu2": 0.07, "Cu3": 0.07, "Cu4": 0.05, "Cu5": 0.13, "Cu6": 0.07, "Cu7": 0.1}, "mean_basin_volumes_Å3": {"Pd": 15.4, "Cu": 11.4}}, "structure": {"cell": {"a": 7.295, "b": 7.218, "c": 7.394}, "sites": [["Pd", "2a", 0, 0, 0], ["Pd", "4c", 0.257, 0, 0.2648], ["Cu", "2a", 0, 0, 0.5149], ["Cu", "2b", 0.5, 0, 0.0045], ["Cu", "2b", 0.5, 0, 0.5181], ["Cu", "4c", 0.2527, 0, 0.7557], ["Cu", "4d", 0, 0.2485, 0.7561], ["Cu", "4e", 0.5, 0.2417, 0.7611], ["Cu", "8f", 0.2545, 0.2492, 0.5112]], "relaxed_in": "r²SCAN", "starting_structure": "a calculated one from the Alexandria database"}, "ground_state": {"method": "r²SCAN", "program": "our DFT code", "energy_above_hull_meV_per_atom": 13, "magnetic_order": "none"}, "run_times": {"this_property": ["Our DFT code, r²SCAN single point with Bader charges (16 atoms, 500 k-points): 57 s on 16 vCPUs (Intel Xeon)."]}}